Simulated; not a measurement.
{"what": "The passage of one Cs atom through monolayer 1H-MoSe₂ with O in place of one Se of the upper face.", "series": ["Metals through monolayer 1H-MoSe₂ with O in place of one Se of the upper face (the metal changes)", "Cs through openings in monolayer 1H-MoSe₂ (the opening changes)", "Cs through sheets with O in place of one chalcogen of the upper face (the sheet changes)"], "method": "Plane-wave PAW DFT in our DFT code, with a smooth cutoff about 540 eV, Gaussian smearing of 0.01 eV, a dipole correction and a search for lower electronic states at each minimum and top. Structures, and every value that names no other method, are from r²SCAN+rVV10 on Γ alone, at its own lattice constant. The values of HSE06+rVV10, rev-vdW-DF2, RPBE are single points at those structures, and not their own minima or saddles. HSE06's rVV10 has our DFT code's own fitted damping. RPBE has no dispersion. Each value under energies includes the change that r²SCAN+rVV10 gave on a Γ-centred 3×3 k-mesh. The periodic cell is neutral, with one guest, and the sheet free-standing, with no substrate, metal film or field. Energies are static, with no zero-point or thermal terms, and with collinear spin and no spin–orbit coupling.", "search": "The learned potential PET-MAD-S 1.6 proposed the structures: it dropped the atom on up to ten spots of each face (or of one, where they're alike) and put it at 16 random places in the sheet, all within 2.5 Å of the defect's middle, and relaxed 4 ways through, of which 2 had their minima relaxed in DFT. The minima and tops given here were then relaxed in r²SCAN+rVV10, with every atom free and the cell fixed, the tops by a climbing elastic band. The atom was also dropped into the widest channel in r²SCAN+rVV10 itself. The path is the lowest over all those hops, which may be joined through copies by symmetry. Hops that looked far lower than the highest weren't climbed. No path was tried on which the atom stays behind in place of one of the sheet's, so a lower route may exist.", "lab_check": "The barriers are unchecked, as we found no measured one for a metal's passage through a known opening. Against related measurements, mostly on supported sheets or bulk crystals, r²SCAN+rVV10 missed two of our marks. Taking a top under the free atom's energy plus 0.3 eV as passable, it gave 4 of 5 reported outcomes (3 of them inferred with DFT's help), but not the only one that was blocked, Au at bilayer silica. For K on graphene it gave a binding 46% (0.46 eV) stronger, and a height just over 7% lower, than those on graphite, against marks of 25% and 7%. It met our marks on 6 bond lengths in graphene's holes (1.2% off on average; 4 are EXAFS fits of N-doped carbon powders) and on adatoms' sites and magnetism (5 of 6 right, but not Co's site).", "known_errors": "The search can miss a lower path or minimum. A second one, with other random starts and twice the effort, moved 5 of 58 random cases' barriers by over 0.1 eV: one down by 0.4 eV (53%), and four up by 8 to 14%. Another learned potential led DFT to a barrier over 0.1 eV lower in 2 of 27 (by 4 to 5%), and to such a deeper minimum in 1 of 28 (by 7% of its binding). Cells about twice as large moved 10 barriers by 0.05 eV on average (1.5% of their mean, but 45% of the smallest), and their binding energies by up to 7%, though the cases that depend most on the k-mesh weren't among them. In 4 cases VASP, on the same structures, differed by up to 0.02 eV in the barrier (at most 8%) and up to 0.13 eV in the binding energy (29% of that one).", "definitions": "A minimum counts if the guest has pulled none of the sheet's atoms from its place and lies within 3.3 Å of the defect's axis, or else only where no other was found. A landing is the lowest such one that an atom dropped from that side relaxed into, which can lie within the sheet, or at which the proposed paths stopped at over 2.2 Å from the middle on that side, if the way from there has the same top. A barrier is the path's top over that landing, so it leaves out the energy to get away again afterwards. The binding energy is the free atom's and the empty sheet's, less that of the deepest minimum that counts, which needn't lie on the path. A height is over the sheet's middle plane, as that lies about the atom. The solid metal is bcc Cs.", "empty_sheet": {"cell": "Mo27Se53O1", "unstrained_lattice_constant_A": 3.304, "faces_are_alike": false, "widest_straight_channel_radius_to_the_nuclei_A": 1.83, "cell_moment_muB": {"r²SCAN+rVV10": 0.0, "HSE06+rVV10": 0.0, "rev-vdW-DF2": 0.0, "RPBE": 0.0}, "highest_filled_and_lowest_empty_level_from_the_upper_vacuum_eV": {"r²SCAN+rVV10": [-5.63, -4.09], "HSE06+rVV10": [-5.86, -3.95]}, "about": "This is the lowest form that was found from starts near the plain cut. One whose atoms have hopped to other sites could be lower.", "largest_move_as_the_opening_relaxed_A": 0.25}, "free_atom_moment_muB": {"r²SCAN+rVV10": 1.0, "HSE06+rVV10": 1.0, "rev-vdW-DF2": 1.0, "RPBE": 1.0}, "energies": {"barrier_from_above_eV": {"r²SCAN+rVV10": 10.26, "HSE06+rVV10": 9.26, "rev-vdW-DF2": 9.92, "RPBE": 10.4}, "barrier_from_below_eV": {"r²SCAN+rVV10": 9.63, "HSE06+rVV10": 8.64, "rev-vdW-DF2": 9.31, "RPBE": 9.98}, "binding_energy_eV": {"r²SCAN+rVV10": 2.51, "HSE06+rVV10": 2.5, "rev-vdW-DF2": 2.13, "RPBE": 1.47}, "top_over_the_free_atom_eV": {"r²SCAN+rVV10": 7.75, "HSE06+rVV10": 6.76, "rev-vdW-DF2": 7.79, "RPBE": 8.92}, "deepest_minimum_over_the_solid_metal_eV": {"r²SCAN+rVV10": -1.74}, "top_over_the_solid_metal_eV": {"r²SCAN+rVV10": 8.53}, "deepest_minimum_over_an_adatom_on_the_perfect_sheet_eV": {"r²SCAN+rVV10": -0.68, "HSE06+rVV10": -0.69, "rev-vdW-DF2": -0.66, "RPBE": -0.47}, "top_over_an_adatom_on_the_perfect_sheet_eV": {"r²SCAN+rVV10": 9.58, "HSE06+rVV10": 8.57, "rev-vdW-DF2": 9.26, "RPBE": 9.92}}, "agreement": {"barrier_from_above": "The 4 functionals span 1.14 eV (11% of r²SCAN+rVV10's value), and agree on the sign.", "binding_energy": "The 4 functionals span 1.04 eV (41% of r²SCAN+rVV10's value), and agree on the sign.", "top_over_the_free_atom": "The 4 functionals span 2.16 eV (28% of r²SCAN+rVV10's value), and agree on the sign."}, "rates": {"about": "log₁₀ of the passages a second of an atom at the upper landing, by Arrhenius's law with an assumed, and not calculated, attempt frequency of 10¹³ per second. It leaves out getting away on the far side, and the atom's leaving by easier ways.", "at_100_C": {"r²SCAN+rVV10": -125.6, "HSE06+rVV10": -112.1, "rev-vdW-DF2": -121.0, "RPBE": -127.5, "spread_in_decades": 15.4}, "at_400_C": {"r²SCAN+rVV10": -63.8, "HSE06+rVV10": -56.3, "rev-vdW-DF2": -61.3, "RPBE": -64.9, "spread_in_decades": 8.5}}, "landing_from_above": {"height_A": 3.86, "nearest_neighbours_A": {"O": [2.78], "Se": [3.82, 3.82, 3.83, 3.83, 3.83, 3.83]}, "guest_hirshfeld_moment_muB": 0.0, "guest_bader_charge_e": 0.89, "largest_move_of_a_sheet_atom_A": 0.02, "cell_moment_muB": {"r²SCAN+rVV10": 1.0, "HSE06+rVV10": 1.0, "rev-vdW-DF2": 1.0, "RPBE": 1.0}, "about_the_moments": "On the finer k-mesh r²SCAN+rVV10 gives the cell 0.77 μB, so these moments, and the splitting of any levels, come partly from the coarser one.", "highest_filled_and_lowest_empty_level_from_the_upper_vacuum_eV": {"r²SCAN+rVV10": [-3.43, -3.34], "HSE06+rVV10": [-3.54, -3.22]}}, "landing_from_below": {"height_A": -4.59, "nearest_neighbours_A": {"Se": [3.49, 3.49, 3.55]}, "guest_hirshfeld_moment_muB": 0.0, "guest_bader_charge_e": 0.89, "largest_move_of_a_sheet_atom_A": 0.03, "cell_moment_muB": {"r²SCAN+rVV10": 1.0, "HSE06+rVV10": 1.0, "rev-vdW-DF2": 1.0, "RPBE": 1.0}, "about_the_moments": "On the finer k-mesh r²SCAN+rVV10 gives the cell 0.78 μB, so these moments, and the splitting of any levels, come partly from the coarser one.", "highest_filled_and_lowest_empty_level_from_the_upper_vacuum_eV": {"r²SCAN+rVV10": [-4.21, -4.11], "HSE06+rVV10": [-4.35, -3.98]}}, "top_of_the_path": {"height_A": -0.32, "nearest_neighbours_A": {"O": [2.44], "Mo": [2.52, 3.08, 3.09, 3.54, 3.55], "Se": [2.88, 3.09, 3.09, 3.33, 3.33, 3.62]}, "guest_hirshfeld_moment_muB": 0.06, "guest_bader_charge_e": 0.63, "sheet_bonds_opened": ["Mo–O from 2.06 to 4.65 Å", "Mo–Se from 2.54 to 5.23 Å"], "sheet_bonds_made": ["Mo–Se from 4.30 to 2.61 Å", "Mo–Se from 4.24 to 2.56 Å"], "largest_move_of_a_sheet_atom_A": 1.92, "cell_moment_muB": {"r²SCAN+rVV10": 1.0, "HSE06+rVV10": 1.0, "rev-vdW-DF2": 1.0, "RPBE": 1.0}, "highest_filled_and_lowest_empty_level_from_the_upper_vacuum_eV": {"r²SCAN+rVV10": [-5.06, -4.51], "HSE06+rVV10": [-5.41, -4.45]}, "energy_of_bending_the_sheet_alone_eV": 7.39}, "path": {"about": "From above to below, in r²SCAN+rVV10, without the finer mesh. Energies count from the landing from above, and the images' include the smearing's entropy.", "steps": [{"minimum_eV": 0.0, "height_A": 3.86, "nearest_neighbours_A": {"O": [2.78], "Se": [3.82, 3.82, 3.83, 3.83, 3.83, 3.83]}}, {"hop": "climbed", "top_eV": 10.31, "images_height_A": [3.86, 3.74, 1.73, -0.32, -2.14, -4.0, -4.48, -4.68, -4.56], "images_eV": [0.0, 3.46, 8.36, 10.31, 8.92, 4.79, 2.3, 0.71, 0.61], "images_cell_moment_muB": [1.0, 1.0, 1.0, 1.0, 1.0, 1.0, 1.0, 1.0, 1.0]}, {"minimum_eV": 0.61, "height_A": -4.56, "nearest_neighbours_A": {"Se": [3.51, 3.51, 3.52]}}, {"hop": "not climbed, as it looked far lower than the highest"}, {"minimum_eV": 0.64, "height_A": -4.59, "nearest_neighbours_A": {"Se": [3.49, 3.49, 3.55]}}], "crosses_this_far_from_the_axis_A": 1.2, "higher_paths_tops_eV": [11.24]}, "structures": {"about": "Cartesian positions in Å, from r²SCAN+rVV10, of the guest and of 24 of the sheet's atoms about its way.", "cell": [[14.866, 8.583, 0.0], [-14.866, 8.583, 0.0], [0.0, 0.0, 17.0]], "empty": ["Mo 3.28 -1.89 -0.03", "Mo 1.55 0.89 -0.09", "Se 3.20 0.01 1.62", "Se 3.30 0.01 -1.68", "Se -4.94 2.85 1.67", "Se -4.96 2.86 -1.65", "Mo -1.55 0.89 -0.10", "O 0.00 0.00 0.93", "Se 0.00 0.00 -1.90", "Mo -3.29 3.79 0.00", "Se -1.61 2.77 1.62", "Se -1.66 2.85 -1.68", "Mo 0.00 3.79 -0.03", "Se 1.61 2.77 1.62", "Se 1.66 2.85 -1.68", "Mo -3.28 -1.90 -0.03", "Se -1.59 -2.78 1.62", "Se -1.64 -2.86 -1.68", "Mo 0.00 -1.78 -0.10", "Se 1.59 -2.78 1.62", "Se 1.64 -2.86 -1.68", "Mo -4.93 0.96 0.00", "Se -3.20 0.01 1.62", "Se -3.30 0.01 -1.68"], "landing_from_above": ["Cs -0.01 0.00 3.70", "Mo 3.29 -1.89 -0.03", "Mo 1.56 0.90 -0.10", "Se 3.21 0.01 1.62", "Se 3.31 0.01 -1.69", "Se -4.95 2.86 1.67", "Se -4.96 2.87 -1.64", "Mo -1.55 0.90 -0.10", "O 0.00 0.00 0.92", "Se 0.00 0.00 -1.90", "Mo -3.30 3.80 0.01", "Se -1.61 2.78 1.61", "Se -1.67 2.86 -1.68", "Mo 0.00 3.80 -0.03", "Se 1.61 2.78 1.62", "Se 1.66 2.86 -1.69", "Mo -3.28 -1.90 -0.03", "Se -1.60 -2.79 1.62", "Se -1.64 -2.87 -1.68", "Mo 0.00 -1.80 -0.10", "Se 1.60 -2.79 1.61", "Se 1.64 -2.87 -1.68", "Mo -4.94 0.96 0.01", "Se -3.21 0.01 1.62", "Se -3.31 0.01 -1.68"], "landing_from_below": ["Cs -1.93 1.11 -4.66", "Mo 3.28 -1.89 -0.03", "Mo 1.56 0.90 -0.11", "Se 3.21 0.01 1.61", "Se 3.31 0.01 -1.69", "Se -4.95 2.86 1.67", "Se -4.97 2.87 -1.65", "Mo -1.53 0.89 -0.10", "O 0.01 -0.01 0.90", "Se 0.02 -0.01 -1.91", "Mo -3.32 3.81 0.01", "Se -1.61 2.77 1.60", "Se -1.66 2.87 -1.66", "Mo 0.02 3.79 -0.02", "Se 1.62 2.76 1.62", "Se 1.67 2.86 -1.69", "Mo -3.28 -1.91 -0.02", "Se -1.59 -2.78 1.62", "Se -1.64 -2.87 -1.69", "Mo 0.00 -1.80 -0.10", "Se 1.59 -2.78 1.61", "Se 1.64 -2.88 -1.69", "Mo -4.95 0.97 0.01", "Se -3.20 0.01 1.60", "Se -3.32 0.00 -1.66"], "top_of_the_path": ["Cs -1.05 0.60 -0.48", "Mo 3.53 -2.04 -0.08", "Mo 2.03 0.65 -0.25", "Se 3.46 -0.13 1.61", "Se 3.74 -0.15 -1.81", "Se -4.92 2.84 1.63", "Se -4.98 2.88 -1.59", "Mo -3.20 1.85 -0.06", "O 0.75 -0.45 0.77", "Se 0.88 -0.52 -2.30", "Mo -3.37 4.34 0.03", "Se -1.74 3.11 1.60", "Se -1.84 3.31 -1.73", "Mo -0.03 3.98 -0.06", "Se 1.53 2.58 1.47", "Se 1.60 2.76 -1.71", "Mo -3.45 -1.96 -0.05", "Se -1.47 -2.61 1.48", "Se -1.58 -2.75 -1.70", "Mo 0.46 -2.08 -0.25", "Se 1.85 -2.94 1.61", "Se 2.00 -3.17 -1.81", "Mo -5.45 0.75 0.03", "Se -3.56 -0.04 1.61", "Se -3.79 -0.06 -1.73"]}, "run_times": ["relaxation with r²SCAN+rVV10 in our DFT code (3 atoms): 7 s on 8 vCPUs (AMD EPYC).", "starting structures, relaxed by the learned potential PET-MAD-S 1.6 (81 atoms): 52 s on 4 vCPUs (AMD EPYC).", "r²SCAN+rVV10 relaxations in our DFT code, with searches for lower electronic states, 12 runs (81 to 82 atoms): 172 to 2,047 s each on 16 vCPUs (AMD EPYC, AMD EPYC 9755, Intel Xeon).", "a search for resting places and paths, by the learned potential PET-MAD-S 1.6 (82 atoms): 968 s on 8 vCPUs (AMD EPYC).", "r²SCAN+rVV10 climbing elastic band in our DFT code, with a search for lower electronic states at its top, 2 runs (82 atoms): 3,706 to 4,801 s each on 16 vCPUs (AMD EPYC, Intel Xeon 6975P-C).", "single points in our DFT code, with searches for lower electronic states, by r²SCAN+rVV10, rev-vdW-DF2, RPBE, 5 runs (1 to 82 atoms): 75 to 7,492 s each on 16 vCPUs (AMD EPYC, Intel Xeon).", "HSE06+rVV10 single point in our DFT code, started from r²SCAN+rVV10's, with searches for lower electronic states, 4 runs (1 to 82 atoms): 16 to 184 s each on one H100.", "single points in our DFT code, with searches for lower electronic states, by r²SCAN+rVV10 (81 atoms): 596 s on 16 vCPUs (Intel Xeon).", "HSE06+rVV10 single point in our DFT code, started from r²SCAN+rVV10's, with searches for lower electronic states (81 atoms): 54 s on one H200.", "r²SCAN+rVV10 relaxation of the solid metal in our DFT code (1 atoms): 62 s on 8 vCPUs (Intel Xeon)."]}